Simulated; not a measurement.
{"formula": "Sc3NiCu2Zn3", "space_group": "P-62m", "property": "plasma frequency and Fermi velocity", "method": {"name": "r²SCAN", "program": "The DFT code and BoltzTraP2 26.3.1", "known_error": "In our tests on 28 metals, its plasma frequencies missed the measured ones by 13% in the median and were mostly too high, most of all in the magnets Fe and FeSn, at 1.7 and 2.6 times the measured."}, "notes": ["BoltzTraP2 interpolated the bands from 1950 irreducible k-points. The sums over the Fermi surface are at 300 K, without spin–orbit coupling. The plasma frequency is Drude's, unscreened. All electrons are taken to have one mean free path λ, which isn't calculated. Correlations that make electrons heavier are left out."], "values": {"plasma_frequency_eV": 4.47, "rms_fermi_velocity_1e5_m_per_s": 4.02, "resistivity_times_mean_free_path_1e-16_ohm_m2": 11.0, "lowest_plasma_frequency_eV": 3.88, "highest_plasma_frequency_eV": 5.46, "resistivity_times_mean_free_path_along_best_axis_1e-16_ohm_m2": 7.12, "resistivity_times_mean_free_path_along_worst_axis_1e-16_ohm_m2": 15.2}, "structure": {"cell": {"a": 6.715, "c": 3.659}, "sites": [["Sc", "3f", 0.4025, 0, 0], ["Ni", "1a", 0, 0, 0], ["Cu", "2d", "1/3", "2/3", 0.5], ["Zn", "3g", 0.7529, 0, 0.5]], "relaxed_in": "r²SCAN", "starting_structure": "a calculated one from the Open Quantum Materials Database"}, "ground_state": {"method": "r²SCAN", "program": "dft", "energy_above_hull_meV_per_atom": 26, "magnetic_order": "none"}, "notes_on_the_results": {"notes": ["The plasma frequency is 3.88 eV in the ab plane and 5.46 along c, with a root mean square of 4.47. On their own k-mesh, these sums have 0.75 states per eV and atom at the Fermi level.", "The resistivity times λ is 15.2 × 10⁻¹⁶ Ω m² in the ab plane and 7.12 along c, with a harmonic mean of 11.0."]}, "run_times": {"this_property": ["r²SCAN single point with band energies, 2 runs (9 atoms, 396 k-points): 23 s (bands at 56 k-points) and 32 s (bands at 140 k-points) on 4 vCPUs (AMD EPYC).", "r²SCAN single point with band energies, 8 runs (9 atoms, 396 k-points): from 16 s (bands at 312 k-points) to 28 s (bands at 975 k-points) on 16 vCPUs (AMD EPYC), summing to 3.0 min.", "BoltzTraP2, band interpolation and Boltzmann transport, 5 runs (9 atoms, 7 bands): from 5 s (56 irreducible k-points) to 37 s (1,950 irreducible k-points) on 4 vCPUs (AMD EPYC), summing to 64 s.", "Together these used 56 vCPU-minutes."]}}